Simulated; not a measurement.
{"formula": "YAgMgF6", "space_group": "P4_2nm", "property": "spin–orbit splittings at the band edges", "method": {"name": "r²SCAN with spin–orbit coupling", "program": "dft", "known_error": "In our tests on 11 semiconductors with no atom heavier than tellurium, r²SCAN's split-off energies were typically 5% under the measured ones (in Carrier and Wei, arXiv:cond-mat/0403409), while its gaps are usually too narrow, and its spin splittings have had only one test against measurement (Sakano et al., arXiv:1205.3005)."}, "notes": ["The bands, and so the gap, were made self-consistent with spin–orbit coupling, with no atom moved.", "The remaining notes are on the crystal's structure and ground state.", "r²SCAN puts Cu's and Ag's filled d levels too high, so such a compound's gap is typically 1 to 2 eV too narrow, and can close."], "structure": {"cell": {"a": 5.111, "c": 10.054}, "sites": [["Ag", "2a", 0, 0, 0], ["Y", "2a", 0, 0, 0.3283], ["Mg", "2a", 0, 0, 0.6669], ["F", "4c", 0.1736, 0.1736, 0.5092], ["F", "4c", 0.2011, 0.2011, 0.8031], ["F", "4c", 0.2267, 0.2267, 0.1856]], "relaxed_in": "r²SCAN", "starting_structure": "a calculated one from the Alexandria database"}, "values": {"r²SCAN_gap_without_the_coupling_eV": 3.4, "r²SCAN_gap_with_the_coupling_eV": 3.34, "valence_top_at": "R", "conduction_bottom_at": "Γ", "valence_spin_splitting_meV": 0, "valence_spin_splitting_coefficient_α_eV_Å": "under 0.05", "conduction_spin_splitting_meV": 0, "conduction_spin_splitting_coefficient_α_eV_Å": "under 0.05"}, "ground_state": {"method": "r²SCAN", "program": "dft", "energy_above_hull_meV_per_atom": 92, "magnetic_order": "none"}, "notes_on_the_results": {"notes": ["Without the coupling, neither edge is a threefold level that lies clear of the other bands, so no split-off energy is given.", "Spins at the valence edge: the band's two branches lie within 1 meV of each other. Near R they have no splitting that is linear in k, or one with a coefficient under 0.05 eV Å. The fit gives about 0.011, which is too small to be resolved here.", "Spins at the conduction edge: the band's two branches lie within 1 meV of each other. Near Γ they have no splitting that is linear in k, or one with a coefficient under 0.05 eV Å."]}, "run_times": {"this_property": ["r²SCAN+SOC single point with band energies (18 atoms, 75 k-points, with a search for the band edges over many further k-points): 44 s on 16 vCPUs (AMD EPYC)."]}}